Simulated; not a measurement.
{"formula": "TiRu3O8", "space_group": "Immm", "property": "magnetic ground state among collinear orders", "method": {"name": "r²SCAN", "program": "dft", "known_error": "On oxides and halides that come out as metals without a U in our tests, it told rightly whether a magnet has a net moment or is an antiferromagnet in 25 of 44, and gave moments to 32 of 38 that have no magnetic order. Its competing phases and elements may have used one too. Put on one zero, their energies agreed within 0.13 meV per atom in nine of ten, but about one magnetic run in fifty ended in another state."}, "notes": ["The moments are spins alone, and a site's is that within a sphere whose radius is about 0.4 of its atom's shortest bond. That holds only a third to three quarters of a 4d or 5d ion's spin.", "A label such as Ru1 counts that element's sites, in the structure's order.", "Without a U, r²SCAN can turn an insulating oxide or halide with moments into a metal.", "r²SCAN can give a metal moments that are too large, or that the real one lacks, and can choose the wrong order."], "caution": "Some of these results are doubtful; see the notes after them.", "structure": {"cell": {"a": 5.901, "b": 6.562, "c": 6.548}, "sites": [["Ti", "2a", 0, 0, 0], ["Ru", "2b", 0, 0.5, 0.5], ["Ru", "4f", 0.2579, 0.5, 0], ["O", "4g", 0, 0.3082, 0], ["O", "4h", 0, 0.2101, 0.5], ["O", "8m", 0.2402, 0, 0.2002]], "relaxed_in": "r²SCAN", "starting_structure": "an ordered model of a disordered alloy, made by putting other elements into a structure from the Materials Project or the Crystallography Open Database and relaxing it with the learned potential PET-OMat"}, "values": {"magnetic_order": "antiferromagnetic", "kind_of_order_is_decided_in_this_method": false, "net_moment_μB_per_formula_unit": 0.0, "site_moments_μB": {"Ru1": [0.71, -0.71], "Ru2": [1.03, -1.03], "O1": [0.12, -0.12], "O2": [0.05, -0.05], "O3": [0.1, -0.1]}, "list_of_orders": [{"order": "the ground state's order (spins opposed in none of the Ru2–Ru2 pairs at 2.88 Å, none at 3.04 Å, all of the Ru1–Ru2 pairs at 3.58 Å, none at 3.60 Å and all of the Ru2–Ru2 pairs at 4.63 Å)", "energy_meV_per_magnetic_atom": -0.1}, {"order": "spins opposed in none of the Ru2–Ru2 pairs at 2.88 Å, none at 3.04 Å, all of the Ru1–Ru2 pairs at 3.58 Å, all at 3.60 Å and none of the Ru2–Ru2 pairs at 4.63 Å", "energy_meV_per_magnetic_atom": 0}, {"order": "spins opposed in none of the Ru2–Ru2 pairs at 2.88 Å, all at 3.04 Å, all of the Ru1–Ru2 pairs at 3.58 Å, half at 3.60 Å and half of the Ru2–Ru2 pairs at 4.63 Å", "energy_meV_per_magnetic_atom": 21}, {"order": "spins opposed in all of the Ru2–Ru2 pairs at 2.88 Å, all at 3.04 Å, half of the Ru1–Ru2 pairs at 3.58 Å, half at 3.60 Å and half of the Ru2–Ru2 pairs at 4.63 Å", "energy_meV_per_magnetic_atom": 73}]}, "ground_state": {"method": "r²SCAN", "program": "dft", "energy_above_hull_meV_per_atom": 43}, "notes_on_the_results": {"notes": ["By their coarse meshes of k-points, the list's energies can be several meV off.", "The magnetic order is undecided, since the lowest states are too close to rank with confidence. One of them has a net moment of 2.4 μB per formula unit, and the values are for another. Spins are parallel out to 3.04 Å, and opposed in all of the Ru1–Ru2 pairs at 3.58 Å and in none at 3.61 Å. The spins form alternating (010) layers, 3.3 Å apart.", "This is the lowest state found from 13 collinear starts. The list's distances and energies, per Ru, are from rougher runs with fewer k-points, on the structure relaxed from parallel spins. With the two compared states relaxed and with the full k-points, this state lies 1.2 meV per Ru below the state that parallel spins led to. Some spins of a parallel start turned over by themselves, so there is no relaxed parallel state to compare with. The list leaves out further states, from +55 up.", "The ground state leaves out spin–orbit coupling, which is strong on Ru, and can change or remove the moments, and with them the order and any gap."]}}